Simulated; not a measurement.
{"formula": "ZnCoTi(PO4)3", "space_group": "R3c", "property": "lattice thermal conductivity", "of": {"temperature_K": 300}, "method": {"name": "the phonons' Boltzmann equation with three-phonon, four-phonon and isotope scattering but none by spins, and wave-like tunnelling between branches, on forces from r²SCAN+U", "program": "The DFT code, phono3py 4.13 and FourPhonon 1.3, with our own scripts for the force constants", "known_error": "In our test of r²SCAN near 300 K on 7 crystals with such strongly damped phonons, it was typically a factor of 1.4 from the measured value, and mostly too low. None of those was a metal or a magnet, or held hydrogen."}, "notes": ["The crystal is taken as perfectly ordered, and any mixing of its elements on one kind of site, as in a solid solution, would usually lower the conductivity, and greatly if their masses differ widely.", "The conductivity is a mean over directions, for the perfect lattice as it is at 0 K, whether or not that survives to this temperature.", "The force constants were fitted to the forces in 48 randomly displaced supercells, with Born charges found by perturbation theory with PBEsol+U, on the crystal as relaxed in that, with a U of 3.32 eV on Co.", "The forces are those of the antiferromagnetic state that was calculated, at 0 K. Heat that the spins carry is left out, and so is their scattering of phonons. That scattering would lower the lattice's part, above all where the spins are disordered. In our test at 300 K, MnF₂, MnO and MnTe, and NiO and Fe₂O₃ with a U, came out at 0.7 to 1.4 times their measured conductivities, but Cr₂O₃ at 3.4 times.", "The strongest bonds set the cubic forces' share, which says little of a loosely held atom.", "The carriers' medians are weighted by the heat that each mode carries, and that of the free path needn't be the product of the other two. These medians follow whichever modes still carry the heat, so more scattering can raise them.", "Branches are counted from the lowest at each wavevector.", "The phonons' mesh has 225 wavevectors, and a listed mode's share of the heat is that of all its equivalent wavevectors together. The modes nearest Γ also stand for the longer waves that the mesh misses, so their shares, and those of the lowest frequencies, depend on the mesh. The four-phonon rates are sampled at random, so the lifetime and share of a mode that is scattered mostly that way can be far off.", "Tunnelling between branches is in the conductivity, and is left out of the shares of the heat and of the medians.", "An element's sites are numbered in the order in which the structure lists them.", "The heat capacity and the diffusivity too are the vibrations' alone.", "Wavevectors q are in the reciprocal axes of the conventional cell.", "The remaining notes are on the crystal's structure and ground state.", "In our tests on oxides, the gap in r²SCAN with a U missed measured ones by 0.5 eV on average, and was about as often too wide as too narrow.", "r²SCAN+U can choose the wrong magnetic order, or give one to a crystal that really has none."], "caution": "Some of these results are doubtful; see the notes after them.", "values": {"conductivity_W_per_m_K": 1.9, "conductivity_by_axis_W_per_m_K": {"a": 1.9, "b": 1.9, "c": 1.7}, "isotopically_pure_conductivity_W_per_m_K": 1.9, "conductivity_in_100_nm_grains_W_per_m_K": 1.6, "conductivity_by_axis_within_one_100_nm_grain_W_per_m_K": {"a": 1.7, "b": 1.7, "c": 1.5}, "frequency_below_which_heat_is_carried_in_100_nm_grains_cm-1": {"50%": 70, "90%": 260}, "percent_of_heat_by_the_lowest_three_branches_in_100_nm_grains": 57, "lattice_thermal_diffusivity_mm2_per_s": 0.81, "isochoric_heat_capacity_MJ_per_m3_K": 2.29, "heat_carriers": {"median_free_path_nm": null, "median_speed_km_per_s": 3.6, "median_lifetime_ps": null, "percent_of_heat_capacity_that_carries_half_the_heat": null}, "frequency_below_which_heat_is_carried_cm-1": {"50%": 57, "90%": 233}, "percent_of_heat_by_frequency_cm-1": {"0 to 50": 44, "50 to 100": 25, "100 to 150": 10, "150 to 200": 8, "200 to 250": 4, "250 to 300": 2, "300 to 350": 1, "350 to 400": 2, "over 400": 4}, "percent_of_heat_by_branch": {"1": 18, "2": 32, "3": 16, "4": 1, "5": 2, "6": 0, "7 to 108": 32}, "modes_that_carry_the_most_heat": [{"branch": 2, "at": "q = (1/5, 0, 0)", "equivalent_wavevectors": 6, "frequency_cm-1": 39, "speed_km_per_s": 4.1, "lifetime_ps": null, "percent_of_heat": null}, {"branch": 3, "at": "q = (1/5, 0, 0)", "equivalent_wavevectors": 6, "frequency_cm-1": 70, "speed_km_per_s": 5.9, "lifetime_ps": null, "percent_of_heat": null}, {"branch": 3, "at": "q = (0, 0, 1/3)", "equivalent_wavevectors": 2, "frequency_cm-1": 42, "speed_km_per_s": 7.7, "lifetime_ps": null, "percent_of_heat": null}, {"branch": 2, "at": "q = (1/5, 0, 1/3)", "equivalent_wavevectors": 6, "frequency_cm-1": 43, "speed_km_per_s": 3.8, "lifetime_ps": null, "percent_of_heat": null}, {"branch": 2, "at": "q = (0, 1/5, 1/3)", "equivalent_wavevectors": 6, "frequency_cm-1": 42, "speed_km_per_s": 4.2, "lifetime_ps": null, "percent_of_heat": null}, {"branch": 1, "at": "q = (1/5, 0, 1/3)", "equivalent_wavevectors": 6, "frequency_cm-1": 42, "speed_km_per_s": 4.2, "lifetime_ps": null, "percent_of_heat": null}, {"branch": 1, "at": "q = (0, 1/5, 1/3)", "equivalent_wavevectors": 6, "frequency_cm-1": 41, "speed_km_per_s": 3.7, "lifetime_ps": null, "percent_of_heat": null}, {"branch": 2, "at": "q = (1/5, 0, 2/3)", "equivalent_wavevectors": 6, "frequency_cm-1": 58, "speed_km_per_s": 3.6, "lifetime_ps": null, "percent_of_heat": null}], "heat_capacity_weighted_anharmonic_linewidth_percent_of_frequency": 4.1, "cubic_forces_at_classical_thermal_displacements_percent_of_harmonic": 13, "four_phonon_percent_of_heat_carrying_phonons_scattering": 16, "tunnelling_percent_of_conductivity": 40}, "structure": {"cell": {"a": 8.543, "c": 20.397}, "sites": [["Zn", "6a", 0, 0, -0.0002], ["Co", "6a", 0, 0, 0.1409], ["Ti", "6a", 0, 0, 0.3528], ["P", "18b", 0.0388, 0.3717, 0.412], ["O", "18b", 0.0035, 0.191, 0.8067], ["O", "18b", 0.0193, 0.1824, 0.4213], ["O", "18b", 0.1414, 0.4642, 0.3505], ["O", "18b", 0.1669, 0.4833, 0.7392]], "relaxed_in": "r²SCAN+U (U = 2.3 eV on Co and 1.4 eV on Ti)", "starting_structure": "a calculated one from the Alexandria database"}, "ground_state": {"method": "r²SCAN+U", "program": "dft", "energy_above_hull_meV_per_atom": 35, "magnetic_order": "antiferromagnetic"}, "notes_on_the_results": {"notes": ["The mean conductivity may not be converged, since in the relaxation-time approximation it changes by 18% between a coarser mesh of phonons and this one.", "The conductivity along c may not be converged, since the mesh of phonons has no more wavevectors along c than the coarser one that checks it.", "The values along a and b are rough, since in the relaxation-time approximation they change by 29% between a coarser mesh of phonons and this one.", "In a piezoelectric crystal single modes' lifetimes are sensitive to the dynamical quadrupoles, which are left out. So the listed modes have no lifetimes or shares of the heat, and only the speed is given for the carriers.", "The conductivity would be 14% higher without four-phonon scattering, and unchanged in the relaxation-time approximation.", "Our own correction for the longest sound waves, which phono3py's mesh samples poorly, gives 11% of the conductivity.", "The grains' walls are taken to scatter every phonon. The conductivity in grains includes 0.74 W/(m K) of tunnelling, which was calculated again with the walls' scattering added to the modes' widths. The values by axis within one grain include tunnelling.", "Tunnelling isn't calculated again for the mean values without four-phonon scattering and with one isotope of each element, but is held at 0.74 W/(m K).", "By the fitted force constants, the lowest optical mode at Γ is 83 cm⁻¹, with 49% of its kinetic energy on Zn and 39% on O (18% on O3 and 16% on O1); and the lowest mode of the waves that double the cell, at q = (1/2, 0, 1/2), is 59 cm⁻¹, with 47% of its kinetic energy on O (16% on O3 and 12% on O1), 22% on Zn and 14% on P. A mode can be low because its atoms are heavy, so these shares needn't show which atom is held most loosely.", "At 300 K its phonons are strongly damped. Heat then also shifts their frequencies, which is left out, and can change the value by a third or more.", "A separate calculation of its harmonic spectrum, by frozen waves, found no imaginary mode at its own wavevectors.", "The remaining notes are on the crystal's structure and ground state.", "In r²SCAN+U, a start with all its Co switched from high to low spin relaxes to about 212 meV per switched Co above the ground state. The balance between spin states depends strongly on the U, so the real crystal may be in another."]}, "run_times": {"this_property": ["Drawing of randomly displaced supercells: 6 s on 4 vCPUs (Intel Xeon).", "r²SCAN+U single point, 52 runs (spin-polarised): from 63 s (108 atoms, 4 k-points) to 9.0 min (180 atoms, 4 k-points) on 16 vCPUs (Intel Xeon), summing to 2.7 h.", "PBEsol+U single point, 2 runs (36 atoms, 3×3×3 k-mesh, spin-polarised): 58 s each on 4 vCPUs (Intel Xeon).", "PBEsol+U single point (36 atoms, 98 k-points, spin-polarised): 53 s on 16 vCPUs (Intel Xeon).", "PBEsol+U search for the lowest filling of the orbitals (36 atoms, 9 k-points, spin-polarised, light settings): 2.4 min on 4 vCPUs (Intel Xeon).", "PBEsol+U relaxation (36 atoms, 3×3×3 k-mesh, spin-polarised, 6 steps): 35 s on 16 vCPUs (Intel Xeon).", "PBEsol+U single point with band energies, 2 runs (36 atoms, 98 k-points, spin-polarised): 49 s (bands at 26 k-points) and 60 s (bands at 44 k-points) on 16 vCPUs (Intel Xeon).", "PBEsol+U DFPT permittivity and Born charges with their ground state (36 atoms, 4×4×4 k-mesh, further k-points of its own for the field's response, spin-polarised): 5.3 min on 16 vCPUs (Intel Xeon).", "phono3py and FourPhonon, phonon Boltzmann transport with three-phonon scattering and randomly sampled four-phonon processes, after a fit of force constants to given forces (36 atoms, 225 three-phonon q-points): 15 min on 16 vCPUs (Intel Xeon).", "Together these used 50 vCPU-hours."]}}